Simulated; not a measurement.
{"material": "amorphous SiO₂/largely crystalline HfO₂ with an oxide layer of 75% Th and 25% Al", "family": "dipole layers between amorphous silica and largely crystalline hafnia", "design": {"dopant": "Th", "codopant": "Al", "share": 25}, "added_cations_1e14_per_cm2": {"Al": 1.81, "Th": 5.44}, "method": "Learned potentials made this structure. NEP89 quenched the two films, and PET-MAD relaxed them, and then, with every mass set to 25 u, melted the middle of the stack at 5000 K, held it at 3200 K for 4.5 ps, cooled it to 1400 K in 9 ps and then to 100 K, and relaxed it. r²SCAN at 500 eV (PAW, Γ point, dipole correction) then relaxed it for up to 12 steps, towards 0.12 eV/Å. Atoms tagged 0 stayed where the potentials put them, and those tagged 2 moved as one body. The undoped stacks' and crystalline oxides' values were calculated beforehand in the DFT code, with the same PAW files. A threshold shift is the vacuum step of a blank, which is the same stack with a layer of HfO₂, less this stack's.", "check_against_measurements": "This method missed its check: for six elements, differences between mean shifts were 0.32 V off, where 0.25 was allowed and predicting no change gives 0.44. That supports a large change's direction, and not its size. The other quantities are unchecked. Measured with Al alone, in other stacks: +40 mV for each 10¹⁴/cm² (Suarez-Segovia et al., IEEE Electron Device Letters), and +0.12 V for 0.56 nm of its oxide (Zheng et al., IEEE Transactions on Electron Devices, 2022). No measured shift was compared for Th.", "limits": "There is no silicon channel, gate metal or fixed charge, and the layer was put at the interface by hand. The potentials have no explicit long-range electrostatics. PET-MAD's energies favour large dipoles more than r²SCAN's do, so it probably exaggerates differences between layers. The slab's free faces can set its gap. The melt's height is fixed by an assumed volume for each oxide, which the added thickness mostly repeats.", "note": "This is one small glass. Its step scatters from glass to glass by 0.6 to 1.2 V, depending on the layer, so only the mean of many is a prediction. A state's shares are as the DFT code divides it among the atoms, and another division would give other shares.", "zero_of_the_shifts": "The blank only adds HfO₂ to HfO₂, which should shift nothing, yet its vacuum step lies 0.26 ± 0.05 V from that of the stack with no layer, for an unknown cause. So the zero of these shifts is unsure by about that much, and those from the blank were mostly more negative than the measured ones. This layer's mean shift is negative from the blank and positive from the stack with no layer, so the calculation doesn't show which way it moves a threshold.", "threshold_shift_of_all_cells_V": {"mean": -0.252, "standard_error": 0.064, "cells": 127, "mean_from_the_stack_with_no_layer": 0.019}, "r2SCAN": {"vacuum_step_hafnia_less_silica_eV": -1.401, "slab_gap_eV": 4.098, "highest_filled_state_shares": {"O": 0.94, "Si": 0.0, "Hf": 0.03, "Al": 0.0, "Th": 0.03}, "lowest_empty_state_shares": {"O": 0.49, "Si": 0.0, "Hf": 0.5, "Al": 0.0, "Th": 0.01}, "threshold_shift_V": 0.256, "largest_force_left_eV_per_angstrom": 0.075, "dopants": {"Al": {"effective_coordination_number": 3.95, "oxygen_bond_angstrom": 1.763, "share_of_its_oxygens_on_Si": 0.0, "share_of_its_oxygens_on_Hf": 1.0}, "Th": {"effective_coordination_number": 5.62, "oxygen_bond_angstrom": 2.343, "share_of_its_oxygens_on_Si": 0.52, "share_of_its_oxygens_on_Hf": 0.55}}, "Si_O_Si_bridges": 41, "oxygens_on_one_Si": 14, "O_O_bonds": 0}, "structure_from_the_learned_potentials": {"cell_angstrom": [10.5, 10.5, 29.0], "elements": "O O O O O O O O O Si O O Si Si O Si Si Si O O O O O O O Si O O O O O Si O O O O O O O O O O Si Si Si O Si O O O Si O O O Si Si O O Si Si Si O Si O Si Si O O Si O Si Si O Hf O O Hf Hf Hf O O Hf Hf O O O O Hf O O O O Hf Hf Hf Hf Hf O O O O Hf Hf O O O Hf O Hf O O O Hf Hf O O Hf O O Hf O Hf O O O Hf Hf O O O O O O Hf O O O O O O O O O O Al O O Th O Th Th O O O Al O O Th O O O Th O Th O O O", "tags": "01101110110101000101001000100111001000011100110111111101000100000100111121112212122111121122111111222112222212221121222222121221111122122212111111111111111111111111111", "positions_angstrom": [[2.528, 2.356, 7.621], [2.015, 9.194, 10.307], [1.122, 2.296, 9.974], [9.384, 2.866, 5.348], [1.828, 1.787, 14.492], [2.135, 6.433, 13.525], [7.889, 1.005, 12.224], [5.701, 1.542, 8.006], [7.096, 2.216, 10.054], [1.566, 7.734, 9.768], [9.777, 0.232, 5.617], [2.135, 6.622, 10.782], [1.121, 2.605, 8.395], [3.452, 1.455, 14.608], [4.651, 5.591, 5.078], [5.046, 5.304, 8.232], [5.757, 1.38, 6.393], [7.586, 2.444, 11.579], [10.267, 6.33, 7.433], [9.011, 3.291, 11.492], [6.161, 8.542, 7.735], [0.676, 4.146, 8.238], [3.52, 10.326, 14.694], [8.3, 8.687, 6.066], [2.06, 7.514, 8.219], [2.782, 2.344, 6.002], [5.358, 0.221, 12.022], [6.246, 7.569, 5.292], [6.214, 5.723, 7.2], [6.069, 8.392, 13.116], [10.447, 7.79, 9.749], [2.778, 5.878, 12.098], [2.756, 3.814, 5.314], [6.211, 10.37, 5.919], [7.902, 5.784, 11.872], [10.495, 1.789, 7.553], [9.468, 9.701, 8.072], [2.093, 6.323, 5.909], [4.251, 1.66, 5.78], [5.706, 8.772, 10.402], [4.491, 2.083, 10.422], [7.897, 7.868, 9.422], [6.706, 8.83, 6.238], [8.045, 3.649, 5.934], [2.32, 9.62, 11.835], [3.712, 8.786, 12.221], [3.29, 5.213, 5.897], [5.939, 8.203, 15.987], [4.055, 2.164, 13.212], [5.26, 6.57, 9.266], [9.144, 0.005, 12.163], [5.464, 4.002, 9.06], [9.329, 5.208, 9.73], [9.207, 9.855, 10.694], [1.117, 7.121, 6.947], [9.158, 4.968, 11.324], [1.428, 1.684, 5.353], [7.371, 4.934, 5.106], [9.78, 4.975, 8.2], [4.238, 1.354, 11.827], [6.162, 5.963, 5.595], [6.855, 2.518, 5.958], [9.676, 9.382, 6.501], [8.59, 4.231, 7.374], [10.389, 1.69, 5.921], [6.273, 7.865, 9.19], [3.717, 4.89, 7.427], [0.492, 8.458, 6.256], [5.29, 9.117, 11.899], [10.437, 5.133, 12.317], [5.666, 2.439, 9.349], [9.231, 8.816, 9.448], [3.546, 9.147, 23.922], [5.284, 5.335, 19.625], [6.915, 2.287, 17.308], [6.876, 0.059, 15.353], [1.797, 2.747, 23.492], [1.798, 7.996, 23.489], [8.636, 3.506, 16.634], [7.049, 6.706, 23.858], [8.399, 0.048, 18.075], [3.546, 5.332, 22.391], [5.297, 7.995, 23.49], [9.899, 7.911, 18.586], [5.123, 6.101, 15.014], [9.375, 2.879, 18.5], [7.158, 5.465, 20.25], [0.05, 0.082, 22.391], [2.133, 8.944, 19.233], [7.964, 6.753, 14.718], [0.045, 3.897, 23.915], [5.296, 9.462, 22.102], [1.707, 0.464, 19.17], [5.214, 1.33, 19.714], [8.889, 6.283, 19.429], [1.338, 8.074, 17.432], [5.173, 3.503, 16.915], [9.068, 8.907, 16.003], [0.048, 6.708, 23.858], [3.548, 1.457, 23.864], [1.798, 4.211, 22.1], [7.462, 8.901, 14.6], [5.195, 8.63, 17.843], [8.799, 9.466, 22.098], [1.799, 1.484, 21.91], [8.8, 6.737, 21.904], [8.797, 2.745, 23.485], [0.048, 9.149, 23.916], [8.841, 1.349, 19.63], [7.044, 3.896, 23.911], [5.294, 1.483, 21.904], [7.048, 1.456, 23.855], [6.847, 6.309, 16.39], [2.814, 7.366, 20.151], [5.297, 6.734, 21.906], [1.34, 9.296, 13.025], [5.295, 2.746, 23.485], [8.796, 4.214, 22.097], [8.803, 1.486, 21.902], [0.046, 5.331, 22.39], [1.8, 6.733, 21.906], [7.047, 0.079, 22.389], [9.164, 1.626, 15.892], [3.547, 3.898, 23.918], [1.946, 6.527, 18.692], [7.046, 5.331, 22.39], [3.547, 0.08, 22.395], [10.399, 5.31, 20.099], [9.01, 9.427, 13.375], [5.234, 0.022, 18.212], [3.432, 5.316, 20.334], [1.043, 10.232, 17.316], [1.8, 9.46, 22.098], [8.798, 7.998, 23.486], [5.537, 5.495, 17.697], [3.547, 6.706, 23.862], [0.047, 1.456, 23.862], [5.295, 4.212, 22.095], [7.247, 7.821, 18.088], [7.048, 9.147, 23.915], [7.03, 0.69, 20.27], [8.475, 5.431, 17.618], [6.86, 4.298, 15.729], [9.937, 4.309, 15.342], [7.707, 0.874, 16.597], [5.147, 3.256, 19.073], [10.386, 0.933, 12.648], [10.456, 6.297, 14.56], [4.701, 7.442, 19.412], [6.184, 5.319, 13.213], [1.039, 2.799, 12.112], [1.293, 8.346, 15.38], [3.289, 4.242, 17.198], [0.758, 6.204, 16.584], [8.684, 8.842, 17.722], [4.303, 2.182, 15.761], [2.717, 0.709, 11.713], [3.628, 8.011, 14.65], [10.466, 0.343, 20.166], [3.422, 8.195, 16.938], [2.557, 4.29, 11.936], [1.414, 4.366, 18.108], [3.519, 0.432, 20.25], [0.41, 10.481, 14.97], [4.37, 6.141, 12.252], [1.887, 2.328, 18.698], [6.524, 3.261, 12.439]]}, "structure_after_r2SCAN": {"cell_angstrom": [10.5, 10.5, 29.0], "elements": "O O O O O O O O O Si O O Si Si O Si Si Si O O O O O O O Si O O O O O Si O O O O O O O O O O Si Si Si O Si O O O Si O O O Si Si O O Si Si Si O Si O Si Si O O Si O Si Si O Hf O O Hf Hf Hf O O Hf Hf O O O O Hf O O O O Hf Hf Hf Hf Hf O O O O Hf Hf O O O Hf O Hf O O O Hf Hf O O Hf O O Hf O Hf O O O Hf Hf O O O O O O Hf O O O O O O O O O O Al O O Th O Th Th O O O Al O O Th O O O Th O Th O O O", "tags": "01101110110101000101001000100111001000011100110111111101000100000100111121112212122111121122111111222112222212221121222222121221111122122212111111111111111111111111111", "positions_angstrom": [[2.528, 2.356, 7.621], [2.019, 9.248, 10.203], [1.121, 2.281, 9.963], [9.384, 2.866, 5.348], [1.792, 1.831, 14.38], [2.098, 6.39, 13.448], [7.869, 1.04, 12.206], [5.701, 1.542, 8.006], [7.136, 2.23, 10.009], [1.553, 7.769, 9.743], [9.777, 0.232, 5.617], [2.126, 6.653, 10.743], [1.121, 2.605, 8.395], [3.401, 1.439, 14.539], [4.651, 5.591, 5.078], [5.046, 5.304, 8.232], [5.757, 1.38, 6.393], [7.586, 2.472, 11.542], [10.267, 6.33, 7.433], [9.009, 3.311, 11.483], [6.161, 8.542, 7.735], [0.676, 4.146, 8.238], [3.404, 10.315, 14.597], [8.3, 8.687, 6.066], [2.06, 7.514, 8.219], [2.782, 2.344, 6.002], [5.362, 0.237, 11.997], [6.246, 7.569, 5.292], [6.214, 5.723, 7.2], [6.042, 8.37, 13.012], [10.437, 7.807, 9.764], [2.776, 5.873, 12.023], [2.756, 3.814, 5.314], [6.211, 10.37, 5.919], [7.982, 5.827, 11.881], [10.495, 1.789, 7.553], [9.468, 9.701, 8.072], [2.093, 6.323, 5.909], [4.251, 1.66, 5.78], [5.715, 8.82, 10.336], [4.518, 2.102, 10.402], [7.9, 7.834, 9.407], [6.706, 8.83, 6.238], [8.045, 3.649, 5.934], [2.309, 9.662, 11.734], [3.694, 8.826, 12.116], [3.29, 5.213, 5.897], [5.923, 8.218, 15.854], [4.072, 2.168, 13.194], [5.264, 6.569, 9.267], [9.118, 0.038, 12.093], [5.488, 4.009, 9.048], [9.311, 5.216, 9.711], [9.136, 9.889, 10.631], [1.117, 7.121, 6.947], [9.186, 4.971, 11.297], [1.428, 1.684, 5.353], [7.371, 4.934, 5.106], [9.78, 4.975, 8.2], [4.253, 1.38, 11.801], [6.162, 5.963, 5.595], [6.855, 2.518, 5.958], [9.676, 9.382, 6.501], [8.59, 4.231, 7.374], [10.389, 1.69, 5.921], [6.281, 7.86, 9.174], [3.717, 4.89, 7.427], [0.492, 8.458, 6.256], [5.274, 9.144, 11.823], [10.505, 5.124, 12.231], [5.691, 2.448, 9.334], [9.212, 8.81, 9.431], [3.452, 9.188, 23.69], [5.195, 5.343, 19.443], [6.869, 2.322, 17.166], [6.814, 0.084, 15.173], [1.703, 2.787, 23.26], [1.703, 8.036, 23.258], [8.582, 3.514, 16.419], [6.955, 6.747, 23.627], [8.332, 0.074, 17.882], [3.452, 5.372, 22.16], [5.203, 8.036, 23.259], [9.85, 7.952, 18.433], [5.07, 6.112, 14.916], [9.375, 2.904, 18.28], [7.078, 5.473, 20.041], [-0.044, 0.123, 22.159], [2.122, 9.0, 19.031], [7.901, 6.754, 14.578], [-0.049, 3.938, 23.684], [5.202, 9.503, 21.871], [1.632, 0.503, 18.957], [5.128, 1.356, 19.476], [8.803, 6.324, 19.243], [1.273, 8.085, 17.261], [5.09, 3.566, 16.733], [9.016, 8.879, 15.866], [-0.046, 6.748, 23.626], [3.454, 1.498, 23.633], [1.704, 4.252, 21.868], [7.422, 8.916, 14.481], [5.132, 8.636, 17.673], [8.705, 9.507, 21.867], [1.705, 1.525, 21.678], [8.706, 6.778, 21.672], [8.703, 2.785, 23.253], [-0.046, 9.19, 23.684], [8.757, 1.401, 19.4], [6.95, 3.936, 23.68], [5.2, 1.524, 21.672], [6.954, 1.497, 23.624], [6.828, 6.328, 16.272], [2.757, 7.42, 19.956], [5.203, 6.775, 21.675], [1.291, 9.285, 12.869], [5.201, 2.786, 23.254], [8.702, 4.255, 21.865], [8.708, 1.527, 21.671], [-0.048, 5.372, 22.158], [1.706, 6.774, 21.675], [6.953, 0.12, 22.158], [9.084, 1.632, 15.7], [3.453, 3.939, 23.686], [1.861, 6.578, 18.534], [6.952, 5.372, 22.158], [3.453, 0.121, 22.164], [10.315, 5.346, 19.902], [8.988, 9.431, 13.274], [5.17, 0.024, 18.003], [3.329, 5.343, 20.115], [0.962, 10.241, 17.129], [1.706, 9.5, 21.866], [8.704, 8.039, 23.255], [5.509, 5.521, 17.541], [3.453, 6.747, 23.63], [-0.047, 1.497, 23.63], [5.2, 4.253, 21.864], [7.208, 7.83, 17.97], [6.954, 9.188, 23.684], [6.941, 0.734, 20.049], [8.427, 5.438, 17.441], [6.806, 4.316, 15.539], [9.863, 4.324, 15.132], [7.62, 0.909, 16.421], [5.047, 3.287, 18.862], [10.373, 0.947, 12.564], [10.388, 6.341, 14.406], [4.638, 7.446, 19.221], [6.187, 5.372, 13.134], [1.063, 2.819, 12.086], [1.23, 8.339, 15.213], [3.236, 4.347, 16.969], [0.681, 6.214, 16.441], [8.626, 8.868, 17.578], [4.216, 2.125, 15.738], [2.732, 0.744, 11.666], [3.594, 7.951, 14.501], [10.377, 0.401, 19.942], [3.374, 8.171, 16.764], [2.629, 4.288, 11.826], [1.376, 4.409, 17.958], [3.446, 0.475, 20.044], [0.396, 10.469, 14.832], [4.341, 6.239, 12.226], [1.922, 2.327, 18.426], [6.502, 3.301, 12.359]]}, "run_times": ["melt and quench of 2 cells with the learned potential PET-MAD, 64 runs (167 atoms): 3,600 to 5,682 s each on 4 vCPUs (AMD EPYC).", "r²SCAN relaxation, 127 runs (167 atoms): 162 to 1,112 s each on 16 vCPUs (AMD EPYC, Intel Xeon).", "HSE06 single point, 4 runs (167 atoms): 688 to 862 s each on 16 vCPUs (AMD EPYC, Intel Xeon)."]}